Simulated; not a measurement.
{"formula": "CeMg2", "space_group": "Fd-3m", "property": "magnetic moments under pressure", "method": {"name": "r²SCAN, from cells of slightly less and more volume with the shape and atoms relaxed, at 0 K", "program": "dft", "known_error": "In our tests of r²SCAN on three strongly magnetic metals, the net moment's fall with pressure was within 12% of the measured one in two of them, but three times too small in YFe₂, and in 29 crystals whose d ln m/d ln V was 1 or more, another meta-GGA found no magnetic order in half, and typically differed by a factor of two in the rest."}, "notes": ["The remaining notes are on the crystal's structure and ground state.", "r²SCAN leaves the 4f electron of trivalent Ce at the Fermi level, which can make an insulator a metal. A partly filled 4f shell has several states in r²SCAN, and a calculation can end in one that is up to 0.1 eV per atom above the lowest.", "r²SCAN can give a metal moments that are too large, or that the real one lacks, and can choose the wrong order."], "caution": "The crystal's structure or ground state is in some doubt; see the notes after the results.", "values": {"log_moment_slope_with_log_volume": 0.71, "hydrostatic_bulk_modulus_GPa": 35.2}, "structure": {"origin_choice": 2, "cell": {"a": 8.722}, "sites": [["Ce", "8a", 0.125, 0.125, 0.125], ["Mg", "16d", 0.5, 0.5, 0.5]], "relaxed_in": "r²SCAN", "starting_structure": "a calculated one from the Materials Project"}, "ground_state": {"method": "r²SCAN", "program": "dft", "energy_above_hull_meV_per_atom": 20, "magnetic_order": "antiferromagnetic", "kind_of_order_is_decided_in_this_method": false}, "notes_on_the_results": {"notes": ["With 2% less and more volume (steps of 0.02 in ln V), and the shape and atoms relaxed, in the same magnetic order, the pressure changes by +0.73 and −0.68 GPa, which is a bulk modulus of 35.2 GPa.", "The integral of the spin density's size, which is 0.48 μB per atom, changes by −1.41% when squeezed and by +1.45% when stretched, so d ln m/d ln V is 0.71.", "The remaining notes are on the crystal's structure and ground state.", "The magnetic order is undecided, since the states that were compared may fill their orbitals differently.", "In its magnetic order, a distortion strains the crystal by up to 0.3% and shifts atoms by up to 0.01 Å, which is averaged out in the structure that is given."]}, "run_times": {"this_property": ["r²SCAN relaxation in a fixed cell, 6 runs (12 atoms, 280 k-points, spin-polarised): from 53 s (1 step) to 2.9 min (3 steps) on 16 vCPUs (AMD EPYC), summing to 13 min."]}}